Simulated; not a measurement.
{"formula": "Sr4Mg6F19", "space_group": "I23", "property": "phonon spectrum", "method": {"name": "harmonic phonons by finite displacements in r²SCAN", "program": "The DFT code for the forces and phonopy 4.13 for the interpolation, with our own scripts for the force constants and sums", "known_error": "In our tests on crystals that r²SCAN makes metals without moments, the entropy at 298 K was typically 2% from the measured one and at worst 13% too low (13 crystals), the highest optical frequency at Γ, without any longitudinal shift, typically 4% and at worst 14% (14), and the zone's boundary wasn't tested."}, "notes": ["The force constants are from frozen waves at 3 distinct wavevectors, on a superlattice that is at least 15 Å across.", "The electrons are smeared by 0.15 eV, which weakens any anomaly that comes from the Fermi surface.", "The sums over the modes are given whether or not the crystal survives to each temperature, and leave out anharmonicity, thermal expansion and the electrons' part.", "The k-points can move a metal's low modes far: in our tests a denser mesh raised one by half in one metal, and made a large imaginary one real in another.", "An instability that the Fermi surface causes between the calculated wavevectors could be missed, as could a weak one to a uniform strain.", "The Debye temperature is that of a Debye spectrum with the same mean frequency, and can lie far from the usual one, which rests on the sound waves.", "The dispersion's lines are in the reciprocal axes of the conventional cell, and run from Γ up to the wave that doubles the primitive cell. A point with * is interpolated, which is least sure for the lowest branches, and can make a real mode imaginary."], "caution": "Some of these results are doubtful; see the notes after them.", "structure": {"cell": {"a": 9.152}, "sites": [["Sr", "8c", 0.1637, 0.1637, 0.1637], ["Mg", "12e", 0.1627, 0.5, 0], ["F", "2a", 0, 0, 0], ["F", "12d", 0.3523, 0, 0], ["F", "24f", 0.0338, 0.2888, 0.6719]], "relaxed_in": "r²SCAN", "starting_structure": "a calculated one from the Alexandria database"}, "values": {"has_imaginary_modes": false, "highest_frequency_cm-1": 514, "optical_frequencies_at_gamma_cm-1": [74, 74, 74, 86, 86, 86, 108, 108, 108, 109, 111, 111, 115, 115, 115, 127, 127, 127, 134, 138, 138, 138, 161, 161, 161, 165, 165, 165, 186, 189, 189, 189, 228, 228, 228, 233, 233, 242, 242, 242, 246, 246, 246, 262, 262, 272, 272, 272, 285, 285, 285, 325, 326, 326, 335, 335, 335, 338, 366, 366, 366, 374, 374, 379, 379, 379, 413, 413, 413, 423, 436, 436, 436, 459, 459, 459, 492, 492, 497, 497, 497, 513, 513, 513], "frequencies_at_zone_boundary_cm-1": {"N": [56, 59, 65, 67, 76, 79, 86, 91, 92, 96, 98, 104, 109, 116, 119, 120, 121, 124, 124, 128, 129, 132, 136, 143, 143, 151, 155, 159, 170, 172, 175, 181, 188, 189, 202, 207, 214, 218, 221, 223, 233, 235, 242, 252, 253, 259, 264, 268, 271, 276, 277, 286, 292, 308, 310, 313, 314, 323, 331, 331, 337, 337, 346, 347, 364, 374, 375, 405, 409, 414, 423, 425, 426, 443, 446, 455, 457, 461, 470, 475, 477, 488, 491, 496, 508, 512, 514], "H": [67, 67, 67, 72, 72, 72, 80, 80, 80, 89, 89, 89, 107, 107, 107, 124, 124, 124, 125, 130, 130, 144, 144, 144, 151, 151, 151, 170, 170, 178, 178, 178, 190, 190, 190, 206, 206, 206, 217, 217, 238, 238, 238, 250, 255, 255, 255, 274, 274, 274, 294, 295, 295, 295, 320, 320, 329, 329, 329, 329, 344, 344, 344, 350, 350, 390, 395, 395, 395, 412, 412, 412, 429, 429, 429, 457, 457, 457, 460, 460, 495, 495, 495, 495, 512, 512, 512]}, "dispersion_cm-1": {"(ζ, 0, 0)": {"ζ = 0": [0, 0, 0, 74, 74, 74, 86, 86, 86, 108, 108, 108, 109, 111, 111, 115, 115, 115, 127, 127, 127, 134, 138, 138, 138, 161, 161, 161, 165, 165, 165, 186, 189, 189, 189, 228, 228, 228, 233, 233, 242, 242, 242, 246, 246, 246, 262, 262, 272, 272, 272, 285, 285, 285, 325, 326, 326, 335, 335, 335, 338, 366, 366, 366, 374, 374, 379, 379, 379, 413, 413, 413, 423, 436, 436, 436, 459, 459, 459, 492, 492, 497, 497, 497, 513, 513, 513], "ζ = 1/2*": [46, 47, 70, 73, 75, 76, 81, 89, 91, 98, 99, 102, 105, 110, 115, 118, 120, 121, 127, 128, 131, 135, 138, 139, 144, 152, 156, 160, 171, 172, 174, 180, 184, 192, 201, 211, 212, 221, 223, 224, 237, 238, 242, 247, 250, 255, 261, 268, 270, 276, 277, 290, 296, 303, 305, 317, 324, 328, 330, 337, 339, 341, 350, 356, 371, 372, 377, 390, 407, 411, 414, 422, 429, 436, 441, 453, 458, 459, 462, 476, 487, 489, 496, 496, 512, 512, 514], "ζ = 1": [67, 67, 67, 72, 72, 72, 80, 80, 80, 89, 89, 89, 107, 107, 107, 124, 124, 124, 125, 130, 130, 144, 144, 144, 151, 151, 151, 170, 170, 178, 178, 178, 190, 190, 190, 206, 206, 206, 217, 217, 238, 238, 238, 250, 255, 255, 255, 274, 274, 274, 294, 295, 295, 295, 320, 320, 329, 329, 329, 329, 344, 344, 344, 350, 350, 390, 395, 395, 395, 412, 412, 412, 429, 429, 429, 457, 457, 457, 460, 460, 495, 495, 495, 495, 512, 512, 512]}, "(ζ, ζ, 0)": {"ζ = 0": [0, 0, 0, 74, 74, 74, 86, 86, 86, 108, 108, 108, 109, 111, 111, 115, 115, 115, 127, 127, 127, 134, 138, 138, 138, 161, 161, 161, 165, 165, 165, 186, 189, 189, 189, 228, 228, 228, 233, 233, 242, 242, 242, 246, 246, 246, 262, 262, 272, 272, 272, 285, 285, 285, 325, 326, 326, 335, 335, 335, 338, 366, 366, 366, 374, 374, 379, 379, 379, 413, 413, 413, 423, 436, 436, 436, 459, 459, 459, 492, 492, 497, 497, 497, 513, 513, 513], "ζ = 1/4*": [33, 39, 57, 72, 73, 76, 83, 90, 93, 99, 102, 108, 112, 113, 115, 117, 121, 121, 124, 126, 127, 131, 135, 139, 142, 154, 160, 161, 168, 169, 171, 182, 184, 187, 198, 218, 219, 223, 224, 230, 235, 241, 246, 249, 250, 255, 257, 262, 274, 276, 280, 282, 290, 296, 310, 318, 324, 326, 332, 337, 339, 345, 355, 359, 365, 373, 380, 397, 403, 412, 414, 417, 428, 431, 446, 450, 456, 461, 462, 482, 486, 493, 494, 497, 511, 512, 514], "ζ = 1/2": [56, 59, 65, 67, 76, 79, 86, 91, 92, 96, 98, 104, 109, 116, 119, 120, 121, 124, 124, 128, 129, 132, 136, 143, 143, 151, 155, 159, 170, 172, 175, 181, 188, 189, 202, 207, 214, 218, 221, 223, 233, 235, 242, 252, 253, 259, 264, 268, 271, 276, 277, 286, 292, 308, 310, 313, 314, 323, 331, 331, 337, 337, 346, 347, 364, 374, 375, 405, 409, 414, 423, 425, 426, 443, 446, 455, 457, 461, 470, 475, 477, 488, 491, 496, 508, 512, 514]}, "(ζ, ζ, ζ)": {"ζ = 0": [0, 0, 0, 74, 74, 74, 86, 86, 86, 108, 108, 108, 109, 111, 111, 115, 115, 115, 127, 127, 127, 134, 138, 138, 138, 161, 161, 161, 165, 165, 165, 186, 189, 189, 189, 228, 228, 228, 233, 233, 242, 242, 242, 246, 246, 246, 262, 262, 272, 272, 272, 285, 285, 285, 325, 326, 326, 335, 335, 335, 338, 366, 366, 366, 374, 374, 379, 379, 379, 413, 413, 413, 423, 436, 436, 436, 459, 459, 459, 492, 492, 497, 497, 497, 513, 513, 513], "ζ = 1/2*": [68, 68, 68, 75, 78, 78, 78, 82, 101, 101, 101, 113, 114, 114, 114, 118, 125, 125, 125, 130, 133, 133, 133, 134, 142, 142, 142, 173, 177, 177, 177, 182, 187, 187, 187, 204, 223, 223, 223, 231, 233, 239, 239, 239, 243, 263, 263, 263, 276, 276, 276, 285, 301, 307, 307, 307, 318, 322, 322, 322, 338, 338, 338, 350, 350, 350, 407, 407, 407, 425, 425, 425, 441, 445, 445, 445, 458, 458, 477, 477, 477, 487, 489, 492, 508, 508, 508], "ζ = 1": [67, 67, 67, 72, 72, 72, 80, 80, 80, 89, 89, 89, 107, 107, 107, 124, 124, 124, 125, 130, 130, 144, 144, 144, 151, 151, 151, 170, 170, 178, 178, 178, 190, 190, 190, 206, 206, 206, 217, 217, 238, 238, 238, 250, 255, 255, 255, 274, 274, 274, 294, 295, 295, 295, 320, 320, 329, 329, 329, 329, 344, 344, 344, 350, 350, 390, 395, 395, 395, 412, 412, 412, 429, 429, 429, 457, 457, 457, 460, 460, 495, 495, 495, 495, 512, 512, 512]}}, "density_of_states": {"bin_width_cm-1": 40, "percent_of_modes": [0, 6, 12, 13, 8, 9, 10, 7, 9, 4, 7, 7, 8]}, "mean_frequency_cm-1": 261, "mean_frequency_by_element_cm-1": {"Sr": 103, "Mg": 357, "F": 265}, "debye_temperature_of_the_mean_frequency_K": 501, "widest_gap_cm-1": 10, "branch_groups": [{"branches": 84, "range_cm-1": [0, 497], "kinetic_energy_percent": {"F": 66, "Mg": 20, "Sr": 14}}, {"branches": 3, "range_cm-1": [507, 514], "kinetic_energy_percent": {"F": 56, "Mg": 43}}], "zero_point_energy_meV_per_atom": 48.6, "vibrational_free_energy_meV_per_atom": {"50 K": 48, "100 K": 46, "200 K": 33, "298 K": 11, "600 K": -95, "1000 K": -294}, "vibrational_entropy_J_per_K_mol_atoms": {"50 K": 2.0, "100 K": 7.1, "200 K": 17.2, "298 K": 25.2, "600 K": 41.2, "1000 K": 53.6}, "isochoric_heat_capacity_J_per_K_mol_atoms": {"50 K": 4.4, "100 K": 10.7, "200 K": 18.3, "298 K": 21.4, "600 K": 23.9, "1000 K": 24.6}, "isochoric_specific_heat_at_298_K_J_per_g_K": 0.724, "mean_on_site_force_constant_N_per_m": {"Sr": 66, "Mg": 206, "F": 95}, "rms_displacement_along_one_axis_at_298_K_Å": {"Sr": 0.108, "Mg": 0.088, "F": 0.117}, "rms_displacement_along_one_axis_at_0_K_Å": {"Sr": 0.046, "Mg": 0.051, "F": 0.066}}, "ground_state": {"method": "r²SCAN", "program": "dft", "energy_above_hull_meV_per_atom": 93, "magnetic_order": "none"}, "notes_on_the_results": {"notes": ["The zone's boundary is listed only where a wave doubles the cell. The softest mode there has 51% of its kinetic energy on F, 31% on Sr and 17% on Mg, and moves the atoms mostly across the wavevector. F moves furthest.", "It's calculated as a metal, without LO–TO splitting, so if the real crystal has a gap, the top of each band of modes may be too low.", "The remaining notes are on the crystal's structure and ground state.", "The ground state's Fermi level lies about 1.1 eV above a gap of about 7.7 eV, with 1 electron between them for every 29 atoms.", "In our runs, under 1% of the halogen-rich crystals that began from a measured structure were metals without moments. So the real crystal may distort, split its valences or take moments, and have a gap, though HSE06 seldom opened one in such a metal's own structure."]}, "run_times": {"this_property": ["r²SCAN single point (29 atoms, 128 k-points): 58 s on 4 vCPUs (Intel Xeon).", "r²SCAN single point, 68 runs: from 25 s (29 atoms, 128 k-points) to 3.3 min (58 atoms, 4×4×4 k-mesh) on 16 vCPUs, summing to 95 min.", "phonopy, phonon spectrum and thermal properties from given force constants (29 atoms): 3 s on 4 vCPUs (AMD EPYC).", "phonopy, phonon density of states from given force constants (29 atoms): 3 s on 4 vCPUs (AMD EPYC).", "phonopy, phonon dispersion from given force constants (29 atoms): 2 s on 4 vCPUs (AMD EPYC).", "Together these used 26 vCPU-hours."]}}